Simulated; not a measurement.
{"formula": "MgHg3Te4", "space_group": "P-43m", "property": "point defect", "of": {"defect": "Hg on Te's site"}, "method": {"name": "DD-RSH-CAM supercell at one k-point, with the atoms held where r²SCAN+rVV10 left them after a search in PBEsol, and corrected for its size", "program": "VASP 6.6.1, with our DFT code for the band gap and the permittivities, and pydefect 0.10.1 for the correction", "known_error": "This sort of defect wasn't checked systematically, but donors' levels deeper than 0.1 eV were 0.4 eV from measured ones on average, and anion vacancies' 0.2 eV."}, "notes": ["Those differ slightly, which adds to the error of any difference between the runs, and can by itself fail a check.", "Charges from +2 to −4 were calculated, in a supercell of 48 atoms whose images lie 11.3 Å apart. There, at one mean-value k-point, away from Γ, VASP relaxed 26 defect structures with PBEsol, and then, with r²SCAN+rVV10, the best at each charge that the defect held. A relaxation stops, often at its first step in the second functional, once it is predicted to gain under 4 meV more in the first or 8 meV in the second, and that gain is counted. One that runs out of steps may have up to 50 meV left. The size correction (after Kumagai and Oba) uses a static permittivity of 16.8, from our DFT code's perturbation theory with r²SCAN. That functional gives this crystal a direct gap of only 0.40 eV, so the permittivity is a rough one, from a coarse k-mesh that avoids the points of high symmetry.", "VASP then ran DD-RSH-CAM on four of the defect's structures and on the perfect cell, with the atoms held. Those are the states that were stable in r²SCAN or might become so, and the hybrid hasn't tested any other charge. The valence-band top is the perfect cell's highest level, moved by r²SCAN's step from its k-point to the true top, and the gap of 1.0 eV is DD-RSH-CAM's by our DFT code. These values leave out spin–orbit coupling, which narrows the ground state's gap by 0.24 eV. DD-RSH-CAM's share of exact exchange falls from 100% at short range to 9% at long range, which is the inverse of the crystal's electronic permittivity, and is half way between at 0.4 Å.", "Only the nearest neighbours are listed, so longer bonds may be left out.", "The remaining notes are on the crystal's structure and ground state.", "The ground state's two gaps alone don't show whether spin–orbit coupling has inverted the bands.", "With spin–orbit coupling a gap in r²SCAN+rVV10 is usually too narrow, unless the bands are inverted, so it needn't be nearer the real one than the gap without."], "caution": "Some of these results are doubtful; see the notes after them.", "values": {"host_band_gap_eV": 1.01, "stable_charges": [2, 0], "transition_levels": [{"charges": "+2/0", "above_valence_band_eV": 0.85, "below_conduction_band_eV": 0.17}]}, "structure": {"cell": {"a": 6.504}, "sites": [["Mg", "1a", 0, 0, 0], ["Hg", "3c", 0, 0.5, 0.5], ["Te", "4e", 0.2473, 0.2473, 0.2473]], "relaxed_in": "r²SCAN+rVV10", "starting_structure": "a calculated one, made by putting other elements into a structure from the Materials Project or the Crystallography Open Database and relaxing it with the learned potential PET-OMat"}, "ground_state": {"method": "r²SCAN+rVV10", "program": "our DFT code", "energy_above_hull_meV_per_atom": 13, "magnetic_order": "none"}, "notes_on_the_results": {"notes": ["As the Fermi level rises through the gap, the defect's charge goes from +2 to 0. (+2/0) lies 0.85 eV above the valence-band top and 0.17 eV below the conduction-band bottom. It takes more than one electron at once (negative U), and there the charge +1 lies 0.15 eV higher by a hydrogen-like estimate. No negative state was found to be stable in the gap (though the crossing (0/−2) lies only 0.34 eV inside the conduction band).", "Counting from the valence-band top, the study from r²SCAN+rVV10's energies, in HSE06's gap of 0.8 eV, has (+2/0) at 0.53 eV. That puts (+2/0) 0.24 eV below HSE06's conduction-band bottom.", "At a charge of 0, it has 3 Hg at 2.96 to 3.07 Å and 1 Mg at 3.20 Å, where Te had 1 Mg at 2.79 Å and 3 Hg at 2.83 Å, and lies 1.2 Å off the site, and one Hg atom has moved 1.7 Å off its site. At a charge of +2, it has 1 Mg at 2.93 Å and 2 Hg at 3.21 Å, where Te had 1 Mg at 2.79 Å and 3 Hg at 2.83 Å (of which 1 Hg is now 4.20 Å away), and lies 0.8 Å off the site.", "Another form of this crystal is 1 meV per atom lower, so this one may be unstable to a distortion that this supercell can't hold.", "The remaining notes are on the crystal's structure and ground state.", "In r²SCAN+rVV10, a gap as narrow as this crystal's is often half the real one, or less."]}, "run_times": {"this_property": ["Our DFT code, r²SCAN DFPT permittivity and Born charges with their ground state (8 atoms, 128 k-points, further k-points of its own for the field's response): 3.0 min on 4 vCPUs (Intel Xeon Platinum 8488C).", "Our DFT code, RPA@r²SCAN dielectric matrix at one q-point with its ground state (8 atoms, 4 k-points, 1,148 empty bands, 150 eV screening cutoff): 23 s on 16 vCPUs (AMD EPYC).", "Our DFT code, DD-RSH-CAM single point (8 atoms, 54 k-points): 50 s on 16 vCPUs (AMD EPYC).", "Our DFT code, DD-RSH-CAM's screened stand-in single point with band energies (8 atoms, 54 k-points, bands at 1 k-point): 62 s on 16 vCPUs (AMD EPYC).", "Our DFT code, r²SCAN single point, 2 runs (8 atoms): 5 s (32 k-points) and 10 s (128 k-points) on 4 vCPUs (Intel Xeon 6975P-C).", "Our DFT code, r²SCAN single point with band energies, 3 runs (8 atoms, 5×5×5 k-mesh): from 7 s (bands at 4 k-points) to 26 s (bands at 36 k-points) on 4 vCPUs, summing to 45 s.", "Our DFT code, HSE06 single point with band energies (8 atoms, 54 k-points, bands at 1 k-point): 41 s on 16 vCPUs (AMD EPYC).", "Our DFT code, r²SCAN DFPT permittivity and Born charges with their ground state (8 atoms, 32 k-points): 5.0 min on 4 vCPUs (Intel Xeon 6975P-C).", "Our DFT code, r²SCAN DFPT Γ-point phonons with their ground state (8 atoms, 32 k-points): 13 min on 4 vCPUs (Intel Xeon 6975P-C).", "pydefect, finite-size charge corrections, 32 runs: 2 to 3 s each on 4 vCPUs (AMD EPYC), summing to 84 s.", "Its runs, timed or not, include those on the perfect crystal, and the semilocal search for the defect's structures."]}}